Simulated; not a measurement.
{"formula": "LaY4Al5", "space_group": "P4/mmm", "property": "optical response and colour of a metal", "method": {"name": "r²SCAN", "program": "dft", "known_error": "In our tests on 21 metals, its reflectance near 633 nm missed the measured one by 4 percentage points in the median, but by 19 to 28 in copper, TiN and AuAl₂, and in an earlier test by 38 in VN."}, "notes": ["The spectrum is that of independent particles, without local fields or spin–orbit coupling. The free electrons' damping isn't calculated, but taken as 0.1 eV. The transitions between bands are smeared by 0.1 eV, and their lifetimes, which would smooth peaks and dips, are left out.", "A reflectance is a flat surface's at normal incidence, and the colour is that of its mirror reflection in daylight. They and ε are means over polarisations. The film is free-standing and has that mean ε, and the sunlight is AM1.5G. The sphere is far smaller than the wavelength, and a value for a range is a mean over photon energy.", "r²SCAN misplaces the f levels of La, so the transitions from or to them are unreliable.", "The lowest plasmon is taken as the first energy at which ε₁ rises through zero with an ε₂ under 2, or under 5 if that zero is sharp. The strongest peak of energy loss can lie far higher. Over 8 eV ε₁ often grazes zero, so the plasmon can be many eV wide, and another zero could have counted. Its energy hasn't been tested against measurement."], "values": {"unscreened_plasma_energy_of_free_electrons_eV": 3.21, "least_unscreened_plasma_energy_over_polarisations_eV": 2.49, "polarisation_of_plasmon_and_onset": "across c", "lowest_plasmon_eV": 13.19, "interband_onset_eV": null, "reflectance_percent": {"450 nm": 62, "550 nm": 62, "633 nm": 63, "650 nm": 63}, "permittivity_at_633_nm": {"ε1": -3.6, "ε2": 32}, "interband_ε2": {"0.5 eV": 22, "0.75 eV": 16, "1 eV": 22, "1.25 eV": 34, "1.5 eV": 39, "2 eV": 31, "3 eV": 15, "5 eV": 4.0}, "plasmonic_quality_−ε1/ε2_at_633_nm": 0.11, "colour_CIELAB": {"L*": 83, "a*": 1, "b*": 1, "C*": 2}, "sunlight_absorbed_by_an_opaque_piece_percent": 41, "daylight_through_a_10_nm_film_percent": 17, "width_of_hyperbolic_range_eV": 0.0, "absorption_of_a_small_sphere_in_water_um2_per_um3": {"400 to 700 nm": 13, "700 to 1350 nm": 3.0}, "mean_interband_ε2_from_800_to_2500_nm": 26}, "structure": {"cell": {"a": 3.651, "c": 18.152}, "sites": [["La", "1a", 0, 0, 0], ["Y", "2g", 0, 0, 0.2078], ["Y", "2g", 0, 0, 0.4027], ["Al", "1d", 0.5, 0.5, 0.5], ["Al", "2h", 0.5, 0.5, 0.1133], ["Al", "2h", 0.5, 0.5, 0.3051]], "relaxed_in": "r²SCAN", "starting_structure": "a calculated one from the Alexandria database"}, "ground_state": {"method": "r²SCAN", "program": "dft", "energy_above_hull_meV_per_atom": 49, "magnetic_order": "none"}, "notes_on_the_results": {"notes": ["The free electrons' plasma energy is 3.21 eV (3.5 across c and 2.5 along c). The plasmon is given for light polarised across c, where the crystal conducts best. That polarisation's ε₁ first rises through zero at 0.60 eV, but with an ε₂ of 18 that is too damped to count as a plasmon. The lowest zero that is sharp, or has little loss, is the plasmon at 13.19 eV.", "Up to 8 eV, the mean ε₂ of the transitions between bands has local peaks of 39 at 1.5 eV and 6.5 at 6.6 eV. For light polarised across c, the ε₂ of the transitions between bands is already over 1 at 0.3 eV, the lowest energy that is looked at, so no onset is given. A clear window, in which it stays under 1 just above the plasmon, is looked for only where the plasmon lies under 5 eV.", "At 633 nm, depending on the polarisation, it reflects 64% across c and 61% along c, a contrast of 3 points.", "The absorption of a small sphere of it in water has no strong, clear peak between 0.5 and 5 eV, but rises to 131 μm² per μm³ by 5 eV. The sphere's plasmon needs ε₁ near −3.5 and a small ε₂.", "From 1.81 eV to 1.92 eV, ε₁ is negative for one polarisation and positive for another, and that is the widest of several such stretches. But to count as hyperbolic it has to be larger in size than ε₂ in both, and no such range is 0.05 eV wide. Within that stretch it comes nearest at 1.84 eV, where ε is −1.6 + 36i across c and 1.3 + 33i along c."]}, "run_times": {"this_property": ["r²SCAN single point with independent-particle optics (10 atoms, 288 k-points, 138 bands, k·p interpolation between the k-points): 2.2 min on 4 vCPUs (AMD EPYC)."]}}